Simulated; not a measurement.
{"formula": "K2TiSnO4", "space_group": "Pmmn", "property": "refractive index and optical absorption", "method": {"name": "r²SCAN by independent particles, moved to HSE06's gap, without excitons, local fields, phonons or spin–orbit coupling", "program": "dft", "known_error": "In our tests on 54 crystals with direct gaps over 1.2 eV, it missed the refractive index measured below the gap by 3% on average, while Abbe numbers were about a quarter too high, and absorption near the edge was often only half the measured."}, "notes": ["The onsets share the error of HSE06's gap. In our tests on 25 oxides of early transition metals to which it gave 2 to 4 eV, HSE06 missed the measured gap, mostly an edge of absorption, by 0.4 eV on average, and was usually too wide.", "Coordinates of k are in the reciprocal axes of the conventional cell.", "The remaining notes are on the crystal's structure and ground state.", "The gap in r²SCAN is typically 20 to 30% too narrow, by our tests."], "structure": {"origin_choice": 2, "cell": {"a": 5.865, "b": 7.889, "c": 6.126}, "sites": [["K", "4e", 0.25, 0.5131, 0.2407], ["Ti", "2a", 0.25, 0.25, 0.6462], ["Sn", "2b", 0.25, 0.75, 0.7705], ["O", "4e", 0.25, 0.0555, 0.7976], ["O", "4f", 0.5028, 0.25, 0.4662]], "relaxed_in": "r²SCAN", "starting_structure": "a calculated one from the Alexandria database"}, "values": {"refractive_index_at_long_wavelengths": 1.93, "electronic_permittivity": 3.73, "refractive_index_at_589_nm": 2.0, "refractive_index_at_589_nm_by_polarisation": {"along a": 1.99, "along b": 2.07, "along c": 1.93}, "birefringence_at_long_wavelengths": 0.129, "birefringence_at_589_nm": 0.148, "abbe_number": 19, "onset_of_direct_absorption_at_1_per_μm_eV": 3.96, "onset_above_band_gap_eV": 0.31, "onset_of_direct_absorption_at_10_per_μm_eV": 4.04, "direct_absorption_at_589_nm_per_μm": 0, "efficiency_of_an_ideal_solar_cell_0.5_μm_thick_by_direct_absorption_percent": 0.0}, "ground_state": {"method": "r²SCAN", "program": "dft", "energy_above_hull_meV_per_atom": 52, "magnetic_order": "none"}, "notes_on_the_results": {"notes": ["Every transition is moved up by 0.71 eV, which makes the least direct gap 3.92 eV, as in HSE06. The band gap in HSE06 is 3.65 eV, and without phonons nothing is absorbed between the two.", "The transition across r²SCAN's least direct gap, at a point near k = (0.43, 0, 0), is weak: its Kane energy 2|p|²/m is 0.01 eV, as a mean over polarisations (0.00 along a, 0.00 along b and 0.04 along c). The first transition at that point whose mean Kane energy is 1 eV or more lies 0.09 eV higher.", "Some polarisation reaches 1 per μm at 3.95 eV, and at 4.23 eV all of them do, a spread of 0.29 eV. By axis, it is first reached at 3.95 eV along a, 4.17 eV along b and 4.23 eV along c.", "Up to 11 eV, the mean ε₂, smoothed by 0.1 eV, has 5 peaks, of which the lowest in energy and the most prominent are 2.3 at 4.4 eV, 3.4 at 5.1 eV, 4.5 at 6.6 eV and 4.3 at 8.4 eV."]}, "run_times": {"this_property": ["HSE06 single point with band energies (16 atoms, 32 k-points, bands at 2 k-points): 22 s on 16 vCPUs (Intel Xeon).", "r²SCAN single point with independent-particle optics (16 atoms, 72 k-points, 36-point k-mesh for the optics, 135 bands, k·p interpolation between the k-points): 80 s on 4 vCPUs (Intel Xeon).", "r²SCAN single point with independent-particle optics (16 atoms, 72 k-points, 1 k-point for the optics, 38 empty bands): 35 s on 4 vCPUs (Intel Xeon).", "Together these used 14 vCPU-minutes."]}}